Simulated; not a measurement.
{"formula": "BaCrO4", "space_group": "Pnma", "property": "orbital make-up of the electronic states", "method": {"name": "r²SCAN, with Löwdin's projections of the states", "program": "our DFT code", "known_error": "In our tests on 61 crystals, our DFT code and VASP agreed within 0.05 eV on a centre and 1 point on a share nine times in ten, but another choice of orbitals often changes a share by 10 to 60% of itself, and typically moves a centre by 0.1 eV, or by 0.3 for an early metal's d and 0.7 for a metal's p."}, "notes": ["Our DFT code projects the states on free atoms' orbitals, made orthogonal by Löwdin's method, and our own script averages over energy, so counts and shares are approximate.", "A shell's centre is the mean energy of the middle 80% of its filled states, over all its element's atoms, and its marks are the means around their 10% and 90% points. Its count includes its share of the bonds, so a formally empty shell has one too.", "What a shell has below the lowest energy that is counted, as in the 2s bands of N, O and F, is left out, so its count can be short.", "Energies are from the valence-band top, and states are counted down to −12 eV, or −17 for Ba 5p. A shell may have gaps between its marks, so its centre is a mean and needn't be a level. Weight in a distant band can pull a mark far out, and the centre too.", "The shares of the highest filled and the lowest empty state are means over any states that are degenerate with them. Those within 0.3 eV can differ, since a flatter band nearby can outweigh that state.", "The rest of the states lies in shells that aren't named, such as most elements' outer s, or in no orbital, as between the atoms. Most metals' empty p shells aren't projected on, so their neighbours' counts and shares take in part of that weight.", "The empty d shell of Ba is projected on for the shares, and not for the counts.", "The d shell of Ba is wide enough to take in part of the neighbours' states, so its weight in the filled states can be too high.", "These states are calculated without spin–orbit coupling, which would split Ba 5p.", "The remaining notes are on the crystal's structure and ground state.", "In a chromate or an alkali metal's vanadate, the gap in r²SCAN can be too wide, as four were by 15 to 23% in our tests."], "structure": {"cell": {"a": 9.102, "b": 5.534, "c": 7.337}, "sites": [["Ba", "4c", 0.1836, 0.25, 0.1556], ["Cr", "4c", 0.058, 0.25, 0.6939], ["O", "4c", 0.1822, 0.25, 0.5334], ["O", "4c", 0.3907, 0.25, 0.8856], ["O", "8d", 0.0816, 0.0091, 0.8222]], "relaxed_in": "r²SCAN", "starting_structure": "a calculated one from the Materials Project"}, "values": {"filled_shells": {"Ba 5p": {"electrons_per_atom": 5.9, "centre_eV": -9.82, "lower_mark_eV": -9.9, "upper_mark_eV": -8.9}, "Cr 3d": {"electrons_per_atom": 3.9, "centre_eV": -3.38, "lower_mark_eV": -3.8, "upper_mark_eV": -3.0}, "O 2p": {"electrons_per_atom": 4.8, "centre_eV": -1.82, "lower_mark_eV": -3.6, "upper_mark_eV": -0.3}}, "shares_within_0.3_eV_of_the_valence_band_top_percent": {"O 2p": 97, "Ba 5d": 1, "the rest": 1}, "shares_within_0.3_eV_of_the_conduction_band_bottom_percent": {"Cr 3d": 55, "O 2p": 37, "Ba 5d": 3, "the rest": 5}, "shares_of_the_highest_filled_state_percent": {"O 2p": 99, "the rest": 1}, "shares_of_the_lowest_empty_state_percent": {"Cr 3d": 55, "O 2p": 33, "Ba 5d": 2, "the rest": 11}}, "ground_state": {"method": "r²SCAN", "program": "our DFT code", "energy_above_hull_meV_per_atom": 0, "magnetic_order": "none"}, "notes_on_the_results": {"notes": ["The highest energy at which Ba 5p holds most of the states is −9.51 eV, and the next band begins 5.45 eV above that."]}, "run_times": {"this_property": ["Our DFT code, r²SCAN single point with density of states, 2 runs (24 atoms, 60 k-points, 480-point k-mesh for the density of states): 38 to 39 s each on 16 vCPUs (AMD EPYC).", "Of these, the runs added for the analysis of the shells used 10 vCPU-minutes.", "Of these, the runs added for the analysis of the band edges used 10 vCPU-minutes."]}}